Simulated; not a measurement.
{"formula": "Ba6PdP2", "space_group": "C2/m", "property": "Bader charges", "method": {"name": "r²SCAN+rVV10, with Bader's analysis of the density", "program": "our DFT code", "known_error": "In our tests on over 100 crystals, our DFT code's and VASP's mean charges of an element differed by 0.01 e in the median, and by about 0.3 e at most, in perchlorates, where our DFT code's match a calculation with all the electrons."}, "notes": ["Sites are numbered by element in the order of the structure's list, and are given only where an element's atoms differ by 0.05 e or more.", "A Bader charge is not an oxidation state: in a salt it's usually smaller, and in an alloy it also counts how the atoms share the space.", "Our own script averages the atoms' charges, and gives any maximum of the density on a bond between two like atoms of a non-metal or metalloid to those atoms.", "Electrons between the atoms, as in an electride, count as an atom's unless the density has a maximum there."], "caution": "The crystal's structure or ground state is in some doubt; see the notes after the results.", "structure": {"cell": {"a": 20.473, "b": 4.622, "c": 9.307, "beta": 103.75}, "sites": [["Ba", "4i", 0.1587, 0, 0.0971], ["Ba", "4i", 0.1731, 0, 0.5708], ["Ba", "4i", 0.4904, 0, 0.758], ["Pd", "2a", 0, 0, 0], ["P", "4i", 0.3328, 0, 0.667]], "relaxed_in": "r²SCAN+rVV10", "starting_structure": "a calculated one from the Alexandria database"}, "values": {"mean_charges_e": {"Ba": 0.98, "Pd": -1.59, "P": -1.9}, "charges_of_unlike_sites_e": {"Ba1": 1.01, "Ba2": 1.11, "Ba3": 0.81}, "mean_basin_volumes_Å3": {"Ba": 45.7, "Pd": 45.2, "P": 44.1}, "electrons_outside_the_atoms_per_formula_unit": 0.47}, "ground_state": {"method": "r²SCAN+rVV10", "program": "our DFT code", "energy_above_hull_meV_per_atom": 44, "magnetic_order": "ferromagnetic", "kind_of_order_is_decided_in_this_method": false}, "notes_on_the_results": {"notes": ["The density has maxima away from the nuclei, whose 0.47 electrons per formula unit belong to no atom.", "The basins leave out 5% of the cell, where the density is under 0.001 electrons per bohr³ or belongs to no atom.", "The remaining notes are on the crystal's structure and ground state.", "The magnetic order is undecided, since a rougher run with opposed spins, which are slight within the atomic spheres, ended near or below parallel spins and wasn't followed up. DFT often gives a metal weak moments that the real one lacks, so this one's may not be real."]}, "run_times": {"this_property": ["Our DFT code, r²SCAN+rVV10 single point with Bader charges, 2 runs (9 atoms, 240 k-points, spin-polarised): 3.7 to 6.0 min each on 16 vCPUs (AMD EPYC)."]}}